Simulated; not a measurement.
{"formula": "HfCu2Au2", "space_group": "R-3m", "property": "relaxed structure and formation energy", "method": {"name": "r²SCAN", "program": "our DFT code", "known_error": "On alloys and other crystals with few anions or none in our tests, it missed measured formation enthalpies by 0.05 eV per atom and volumes by 1.5% on average. Its competing phases and elements may have used any of our builds. Put on one zero, their energies agreed within 0.13 meV per atom in nine of ten, but about one magnetic run in fifty ended in another state."}, "notes": ["A learned potential took the relaxation's first steps, and DFT finished it. No distortion of lower symmetry was looked for, except any that an order of spins or orbitals brings, so the crystal may be unstable against one.", "The values with spin–orbit coupling rest on a further run, with no atom moved. All the others leave it out. In our tests on six compounds, our DFT code and VASP differed by 0.01 eV per atom on average in the coupling's effect on the formation energy.", "The hull is built from a list of measured and predicted phases of these elements, in the same method. Most of those were relaxed by a learned potential and then loosely by DFT, which in a few left the potential's cell as it was.", "In our tests the cohesive energies of 22 transition metals missed by 0.4 eV per atom on average, and a compound carries its elements' errors in proportion.", "The states at the Fermi level are averaged over about 0.1 eV.", "The formation energy is relative to hcp Hf, fcc Cu and fcc Au.", "Our list of phases has no other structure of this formula, so none was compared."], "structure": {"cell": {"a": 4.463, "c": 13.456}, "sites": [["Hf", "3a", 0, 0, 0], ["Cu", "6c", 0, 0, 0.4111], ["Au", "6c", 0, 0, 0.2159]], "relaxed_in": "r²SCAN", "before_relaxation": {"source": "a calculated one from the Alexandria database", "space_group": "C2/m", "cell": {"a": 7.87, "b": 4.478, "c": 5.28, "beta": 120.93}, "sites": [["Hf", "2a", 0, 0, 0], ["Cu", "4i", 0.4124, 0, 0.2312], ["Au", "4i", 0.2148, 0, 0.6465]]}}, "values": {"formation_energy_eV_per_atom": -0.289, "energy_above_hull_meV_per_atom": 81, "cohesive_energy_eV_per_atom": 4.49, "band_gap_eV": 0.0, "states_at_fermi_level_per_eV_per_atom": 0.45, "unenhanced_sommerfeld_coefficient_mJ_per_K2_per_mol_of_atoms": 1.07, "density_g_per_cm3": 15.01, "volume_Å3_per_atom": 15.48, "magnetic_order": "none", "formation_energy_with_spin_orbit_eV_per_atom": -0.314, "band_gap_with_spin_orbit_eV": 0.0, "states_at_fermi_level_with_spin_orbit_per_eV_per_atom": 0.46, "dimensions_of_bonding": 3, "is_polar": false, "nearest_neighbours_Å": {"Cu–Cu": 2.39, "Cu–Au": 2.63, "Hf–Cu": 2.78}, "neighbours": {"Hf": "6 Cu at 2.78 Å and 8 Au (2 at 2.91 and 6 at 3.02 Å)", "Cu": "1 Cu at 2.39 Å, 4 Au at 2.63 Å and 3 Hf at 2.78 Å", "Au": "4 Cu at 2.63 Å, 3 Au at 2.90 Å and 4 Hf (1 at 2.91 and 3 at 3.02 Å)"}, "lowest_mixture_of_other_formulas": [{"formula": "HfCu4Au", "space_group": "F-43m", "share_of_atoms": 0.6, "formation_energy_eV_per_atom": -0.281, "structure_is_from": "OQMD"}, {"formula": "HfAu3", "space_group": "Pmmn", "share_of_atoms": 0.4, "formation_energy_eV_per_atom": -0.505, "structure_is_from": "the Materials Project"}], "energy_above_that_mixture_meV_per_atom": 81}, "notes_on_the_results": {"notes": ["The crystal's relaxation began in space group C2/m with 5 atoms in the primitive cell, and ended within 0.03 Å of the higher symmetry of space group R-3m.", "No lower state came from starting with parallel or opposed spins."]}, "run_times": {"relaxation_and_ground_state": ["The learned potential PET-MAD, first guess at the structure, which DFT may not use (5 atoms): 16 s on 4 vCPUs (AMD EPYC).", "Our DFT code, r²SCAN single point, 7 runs (5 atoms): from 9 s (400 k-points, light settings) to 18 s (5×5×5 k-mesh, spin-polarised) on 4 vCPUs (Intel Xeon), summing to 94 s.", "Our DFT code, r²SCAN single point, 3 runs (10 atoms, spin-polarised, light settings): from 7 s (240 k-points) to 14 s (200 k-points) on 16 vCPUs, summing to 32 s.", "Our DFT code, r²SCAN relaxation, 2 runs (5 atoms): 10 s (480 k-points, 8 steps) and 40 s (1,152 k-points, 7 steps) on 16 vCPUs.", "Our DFT code, r²SCAN single point with band energies (5 atoms, 576 k-points, bands at 716 k-points): 21 s on 16 vCPUs (Intel Xeon).", "Our DFT code, r²SCAN single point with density of states (5 atoms, 288 k-points, 2,304-point k-mesh for the density of states): 9 s on 16 vCPUs (AMD EPYC).", "Our DFT code, r²SCAN+SOC single point with density of states (5 atoms, 288 k-points, 2,304-point k-mesh for the density of states): 30 s on 16 vCPUs (Intel Xeon).", "Together these used 45 vCPU-minutes."]}}